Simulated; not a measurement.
{"formula": "BaCaZnP2", "space_group": "Cmc2_1", "property": "point defect", "of": {"defect": "Ba on Ca's site"}, "method": {"name": "r²SCAN+rVV10 supercell at one k-point, searched from several starting structures in PBEsol, corrected for its size, and set against HSE06's band edges", "program": "VASP 6.6.1, with our DFT code for the band edges and the permittivity, and pydefect 0.10.1 for the correction"}, "notes": ["Charges from +2 to −2 were calculated, in a supercell of 50 atoms whose images lie 10.9 Å apart. There, at one mean-value k-point, away from Γ, VASP relaxed 15 defect structures with PBEsol, and then, with r²SCAN+rVV10, the best at each charge that the defect held. A relaxation stops, often at its first step in the second functional, once it is predicted to gain under 4 meV more in the first or 8 meV in the second, and that gain is counted. One that runs out of steps may have up to 50 meV left. The size correction (after Kumagai and Oba) uses a static permittivity of 15.6 to 18.4 by axis.", "An electron that might trap itself beside it wasn't sought. Only the nearest neighbours are listed, so longer bonds may be left out."], "caution": "The crystal's structure or ground state is in some doubt; see the notes after the results.", "values": {"host_band_gap_eV": 1.19, "stable_charges": [0], "transition_levels": [], "formation_energy_with_fermi_level_at_valence_band_top_eV": {"0": 0.91}, "formation_energy_with_fermi_level_in_mid_gap_eV": 0.91, "growth_for_these_energies": {"favours_the_defect": "most", "chemical_potentials_from_elements_at_0_K_eV": {"Ba": -2.13, "Ca": -2.41}, "in_equilibrium_with": ["solid Ba₂ZnP₂ (structure by analogy)"]}, "opposite_growth": {"chemical_potentials_from_elements_at_0_K_eV": {"Ba": -1.13, "Ca": -1.08}, "in_equilibrium_with": ["solid Ca₂ZnP₂ (structure by analogy)"], "adds_to_formation_energy_eV": 0.32}}, "structure": {"cell": {"a": 4.205, "b": 16.826, "c": 6.932}, "sites": [["Ba", "4a", 0, 0.2021, 0], ["Ca", "4a", 0, 0.0251, 0.2988], ["Zn", "4a", 0, 0.4114, 0.1404], ["P", "4a", 0, 0.1563, 0.5543], ["P", "4a", 0, 0.446, 0.5078]], "relaxed_in": "r²SCAN+rVV10", "starting_structure": "a calculated one from the Open Quantum Materials Database"}, "ground_state": {"method": "r²SCAN+rVV10", "program": "our DFT code", "energy_above_hull_meV_per_atom": 0, "magnetic_order": "none"}, "notes_on_the_results": {"notes": ["Aligned by the mean electrostatic potential, HSE06's valence-band top lies 0.23 eV below r²SCAN+rVV10's, and its conduction-band bottom 0.15 eV above r²SCAN+rVV10's, whose gap is 0.82 eV with the supercell's settings. Unless it is said below, a deep level stays put while those edges move, so its depth changes by that edge's shift.", "The defect is neutral at every Fermi level, with no level in the gap.", "At a charge of 0, it has 5 P at 2.96 to 3.08 Å, 4 Zn at 3.21 to 3.41 Å and 1 Ba at 3.57 Å, where Ca had 5 P at 2.83 to 2.95 Å, 4 Zn at 3.05 to 3.34 Å and 1 Ba at 3.63 Å.", "The remaining notes are on the crystal's structure and ground state.", "At its size, the gap in r²SCAN+rVV10 is typically 20 to 40% too narrow, by our tests, and can be under half the real one."], "on_the_method": {"known_error": "This sort of defect wasn't checked systematically, but donors' levels deeper than 0.1 eV were 0.4 eV from measured ones on average, and anion vacancies' 0.6 eV; formation energies were 0.5 eV off for Schottky and Frenkel pairs, nearly all in halides, and a like calculation of neutral oxygen vacancies was 0.8 eV off."}}, "run_times": {"this_property": ["Our DFT code, r²SCAN single point, 2 runs (10 atoms): 11 s (48 k-points) and 21 s (162 k-points) on 4 vCPUs (AMD EPYC).", "Our DFT code, r²SCAN single point with band energies (10 atoms, 135 k-points, bands at 99 k-points): 15 s on 16 vCPUs (AMD EPYC).", "Our DFT code, r²SCAN single point with band energies (10 atoms, 135 k-points, bands at 8 k-points): 18 s on 4 vCPUs (AMD EPYC).", "Our DFT code, HSE06 single point (10 atoms, 80 k-points): 99 s on 16 vCPUs (AMD EPYC).", "Our DFT code, r²SCAN single point with band energies (10 atoms, 135 k-points, bands at 4 k-points): 17 s on 4 vCPUs (AMD EPYC).", "Our DFT code, r²SCAN DFPT Γ-point phonons, permittivity and Born charges with their ground state (10 atoms, 135 k-points, further k-points of its own for the field's response): 72 s on 16 vCPUs (AMD EPYC).", "pydefect, finite-size charge corrections, 12 runs: 1 to 3 s each on 4 vCPUs (AMD EPYC), summing to 17 s.", "Its runs, timed or not, include those on the perfect crystal, and any on an element, but not those behind its hull of competing phases."]}}